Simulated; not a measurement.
{"formula": "NiAl6Si2", "space_group": "P-62m", "property": "plasma frequency and Fermi velocity", "method": {"name": "r²SCAN", "program": "The DFT code and BoltzTraP2 26.3.1", "known_error": "In our tests on 28 metals, its plasma frequencies missed the measured ones by 13% in the median and were mostly too high, most of all in the magnets Fe and FeSn, at 1.7 and 2.6 times the measured."}, "notes": ["BoltzTraP2 interpolated the bands from 312 irreducible k-points. The sums over the Fermi surface are at 300 K, without spin–orbit coupling. The plasma frequency is Drude's, unscreened. All electrons are taken to have one mean free path λ, which isn't calculated. Correlations that make electrons heavier are left out."], "values": {"plasma_frequency_eV": 5.64, "rms_fermi_velocity_1e5_m_per_s": 7.57, "resistivity_times_mean_free_path_1e-16_ohm_m2": 13.1, "lowest_plasma_frequency_eV": 4.71, "highest_plasma_frequency_eV": 7.14, "resistivity_times_mean_free_path_along_best_axis_1e-16_ohm_m2": 9.2, "resistivity_times_mean_free_path_along_worst_axis_1e-16_ohm_m2": 16.5}, "structure": {"cell": {"a": 6.521, "c": 3.715}, "sites": [["Ni", "1a", 0, 0, 0], ["Al", "3f", 0.3807, 0, 0], ["Al", "3g", 0.7544, 0, 0.5], ["Si", "2d", "1/3", "2/3", 0.5]], "relaxed_in": "r²SCAN", "starting_structure": "a calculated one from the Alexandria database"}, "ground_state": {"method": "r²SCAN", "program": "dft", "energy_above_hull_meV_per_atom": 77, "magnetic_order": "none"}, "notes_on_the_results": {"notes": ["The plasma frequency is 4.71 eV in the ab plane and 7.14 along c, with a root mean square of 5.64. On their own k-mesh, these sums have 0.32 states per eV and atom at the Fermi level.", "The resistivity times λ is 16.5 × 10⁻¹⁶ Ω m² in the ab plane and 9.20 along c, with a harmonic mean of 13.1."]}, "run_times": {"this_property": ["r²SCAN single point with band energies, 2 runs (9 atoms, 396 k-points): 11 s (bands at 56 k-points) and 12 s (bands at 140 k-points) on 4 vCPUs (AMD EPYC).", "r²SCAN single point with band energies, 3 runs (9 atoms, 396 k-points): from 7 s (bands at 312 k-points) to 9 s (bands at 320 k-points) on 16 vCPUs (AMD EPYC), summing to 24 s.", "BoltzTraP2, band interpolation and Boltzmann transport, 3 runs (9 atoms, 7 bands): from 13 s (56 irreducible k-points) to 15 s (140 irreducible k-points) on 4 vCPUs (AMD EPYC), summing to 41 s.", "Together these used 11 vCPU-minutes."]}}